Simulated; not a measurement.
{"formula": "La4SnAs2Te", "space_group": "P2/m", "property": "electric field gradients and quadrupole couplings", "method": {"name": "r²SCAN+rVV10", "program": "dft", "known_error": "In our tests on 74 crystals, 83 quadrupole couplings of various elements lay typically 10% from the measured ones, and within 25% four times in five, though small ones can be far off."}, "notes": ["The gradients are for atoms at rest. Vzz is the tensor's principal value of largest size. A coupling is the size of eQVzz/h, for the isotope's tabulated quadrupole moment Q (Stone, IAEA, INDC(NDS)-0833, 2021). A site's number counts its element's sites in the structure's order.", "Spin–orbit coupling is left out, which can move the gradients at and beside Sn and Te. In our tests it moved some heavy elements' by next to nothing, and Bi's in Bi₂Se₃ by over half."], "caution": "Some of these results are doubtful; see the notes after them.", "structure": {"cell": {"a": 7.768, "b": 4.426, "c": 7.839, "beta": 108.79}, "sites": [["La", "2m", 0.2381, 0, 0.7297], ["La", "2n", 0.2544, 0.5, 0.2672], ["Sn", "1a", 0, 0, 0], ["As", "1f", 0, 0.5, 0.5], ["As", "1g", 0.5, 0, 0.5], ["Te", "1e", 0.5, 0.5, 0]], "relaxed_in": "r²SCAN+rVV10", "starting_structure": "a calculated one from the Alexandria database"}, "values": {"sites": {"La1": {"Vzz_1e21_V_per_m2": -4.19, "asymmetry": 0.07, "isotope": "139La", "quadrupole_coupling_size_MHz": 20.9, "highest_NQR_line_MHz": 4.47}, "La2": {"Vzz_1e21_V_per_m2": 3.58, "asymmetry": 0.13, "isotope": "139La", "quadrupole_coupling_size_MHz": 17.8, "highest_NQR_line_MHz": 3.82}, "Sn": {"Vzz_1e21_V_per_m2": 8.79, "asymmetry": 0.42}, "As1": {"Vzz_1e21_V_per_m2": 1.05, "asymmetry": 0.04, "Vzz_axis": "at 50° to its shortest bond (to La)", "isotope": "75As", "quadrupole_coupling_size_MHz": 7.91, "highest_NQR_line_MHz": 3.96}, "As2": {"Vzz_1e21_V_per_m2": -1.49, "asymmetry": 0.38, "Vzz_axis": "at 46° to its shortest bond (to La)", "isotope": "75As", "quadrupole_coupling_size_MHz": 11.2, "highest_NQR_line_MHz": 5.73}, "Te": {"Vzz_1e21_V_per_m2": -3.46, "asymmetry": 0.68}}}, "ground_state": {"method": "r²SCAN+rVV10", "program": "dft", "energy_above_hull_meV_per_atom": 38, "magnetic_order": "none"}, "notes_on_the_results": {"notes": ["By Löwdin's projections, As1's p orbital along the axis of Vzz holds 1.32 electrons, and the two across it 1.32 each on average; As2's p orbital along the axis of Vzz holds 1.32 electrons, and the two across it 1.32 each on average. These counts move charge from anions to cations, so they compare only between sites with like neighbours, and to about 0.03 electron. In our tests an imbalance of under 0.2 electron followed the gradient poorly.", "At La1, La2, Sn and Te, a coarser mesh of k-points may change the gradient by up to a quarter, or by 0.04 × 10²¹ V/m² where it is small."]}, "run_times": {"this_property": ["r²SCAN+rVV10 single point with electric field gradients, 2 runs (8 atoms): 17 s (770 k-points) and 45 s (1,620 k-points) on 16 vCPUs (AMD EPYC).", "r²SCAN+rVV10 single point (8 atoms, 336 k-points): 24 s on 16 vCPUs (AMD EPYC).", "Together these used 23 vCPU-minutes."]}}